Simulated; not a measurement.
{"material": "RuAl(110) on NbB(010) (CrB structure)", "family": "metal films on borides", "design": {"metal": "RuAl(110)", "substrate": "NbB(010)"}, "interface": "RuAl(110) on NbB(010) (CrB structure)", "metal_structure": "caesium chloride", "model": "A clean film on a clean face, at 0 K. It is strained to a common cell with at least six of its atoms to a layer, and never to a smaller one or a multiple of that, even where the two lattices match, so it usually meets the face at many different sites. The work of adhesion is the work to part them, or twice the metal's surface energy if that is less. The contact angle follows from it by the Young–Dupré equation.", "method": "r²SCAN+rVV10 with PAW at 450 eV, in the DFT code. The learned potential PET-MAD searched for the face's reconstruction and the film's placing, and DFT relaxed the lowest that it found, with the ceramic's lower half held and the film's outer layers rigid. There is no dipole correction. Each material's crystal and surface energy, and an insulator's band edges, were calculated once beforehand, and aren't among this design's timed runs.", "check_against_measurements": {"summary": "The work of adhesion was compared with published wetting, mostly read at second hand (Samsonov 1973, Passerone 2006 and 2007, and others). Nearly all is of liquid drops, whose works were divided by 0.78, the median ratio of the liquids' measured tensions to the calculated surface energies. On 18 pairs, changes were 1.21 J/m² off, against 1.36 for predicting none. All 18 were calculated to wet fully, though 13 were measured at over 90°, perhaps on oxidised faces. Each value is then twice the metal's surface energy, whatever the substrate. With one disputed pair, Cu on TiB₂, the method is no better than predicting no change. The height is unchecked. Those pairs are all on TiB₂, ZrB₂ and HfB₂, so the other borides are unchecked, as are films of Sb, Bi and compounds.", "properties": {"work of adhesion": {"bar": "missed, with an error in a change of 1.21 J/m² where at most 0.45 was allowed, and 55% of signs right where 80% were needed", "least_change_taken_as_resolved": "1.3 J/m²"}}}, "warnings": ["The film is perfectly ordered, and none of its elements is let gather at a face. Its contact angle is only formal."], "work_of_adhesion_J_per_m2": 4.55, "work_to_part_J_per_m2": 4.55, "work_to_part_before_sides_relax_J_per_m2": 5.03, "work_to_part_by_PET_MAD_J_per_m2": 4.04, "given_back_as_sides_relax_J_per_m2": {"film": 0.36, "ceramic": 0.12}, "contact_angle_degrees": 47, "metal_surface_energy_J_per_m2": 2.7, "ceramic_surface_energy_mean_of_both_faces_J_per_m2": 3.72, "first_layer_above_highest_ceramic_atom_angstrom": 2.24, "first_layer_to_nearest_ceramic_atom": {"Al–Nb": {"least_angstrom": 2.73, "mean_angstrom": 2.81, "film_atoms": 5, "film_atoms_near_the_least": 4, "near_means_within_angstrom": 0.35}, "Al–B": {"least_angstrom": 3.03, "mean_angstrom": 3.52, "film_atoms": 5, "film_atoms_near_the_least": 1, "near_means_within_angstrom": 0.35}, "Ru–Nb": {"least_angstrom": 2.45, "mean_angstrom": 2.58, "film_atoms": 5, "film_atoms_near_the_least": 5, "near_means_within_angstrom": 0.35}, "Ru–B": {"least_angstrom": 2.84, "mean_angstrom": 3.27, "film_atoms": 5, "film_atoms_near_the_least": 2, "near_means_within_angstrom": 0.35}}, "in_the_top_angstrom_of_a_cell_of_the_bare_face": "1 Nb and 1 B", "area_angstrom2": 62.5, "film_principal_strains": [0.0225, -0.0248], "angle_as_laid_between_film_shortest_in_plane_bond_and_face_shortest_repeat_degrees": 7.4, "k_mesh": [4, 3, 1], "crystals": ["NbB is indexed in Cmcm, with a = 3.293 Å, b = 8.729 Å, c = 3.163 Å, as DFT relaxed it. It started from the Crystallography Open Database's entry 1511254, which PET-MAD relaxed first.", "RuAl is indexed in Pm-3m, with a = 2.977 Å, as DFT relaxed it. It started from the Crystallography Open Database's entry 1527371, which PET-MAD relaxed first."], "structure_relaxed_by_PET_MAD": {"cell_angstrom": [[-3.293, 6.326, 0.0], [-6.586, -6.326, 0.0], [0.0, 0.0, 26.572]], "elements": ["Nb", "Nb", "Nb", "Nb", "Nb", "Nb", "B", "B", "B", "B", "B", "B", "B", "B", "B", "B", "B", "B", "Nb", "Nb", "Nb", "Nb", "Nb", "Nb", "Nb", "Nb", "Nb", "Nb", "Nb", "Nb", "B", "B", "B", "B", "B", "B", "B", "B", "B", "B", "B", "B", "Nb", "Nb", "Nb", "Nb", "Nb", "Nb", "Al", "Al", "Al", "Al", "Al", "Ru", "Ru", "Ru", "Ru", "Ru", "Al", "Al", "Al", "Al", "Al", "Ru", "Ru", "Ru", "Ru", "Ru", "Al", "Al", "Al", "Al", "Al", "Ru", "Ru", "Ru", "Ru", "Ru", "Al", "Al", "Al", "Al", "Al", "Ru", "Ru", "Ru", "Ru", "Ru"], "positions_angstrom": [[-3.293, -0.792, 5.5], [-6.586, -0.792, 5.5], [-6.586, -3.955, 5.5], [-3.293, 2.371, 5.5], [-6.586, 2.371, 5.5], [-3.293, 5.534, 5.5], [-4.94, -2.373, 6.255], [-8.233, -2.373, 6.255], [-1.647, 0.79, 6.255], [-4.94, 0.79, 6.255], [-8.233, 0.79, 6.255], [-4.94, 3.953, 6.255], [-4.939, -0.791, 7.205], [-8.232, -0.791, 7.205], [-1.646, 2.372, 7.205], [-4.939, 2.372, 7.205], [-4.939, -3.954, 7.205], [-1.646, -0.791, 7.205], [-3.293, -2.372, 7.985], [-6.586, -2.372, 7.985], [-6.586, -5.535, 7.985], [-3.293, 0.791, 7.985], [-6.586, 0.791, 7.985], [-3.293, 3.954, 7.985], [-4.924, -0.802, 9.844], [-8.248, -0.776, 9.845], [-1.649, 2.384, 9.812], [-4.936, 2.365, 9.811], [-4.939, -3.951, 9.822], [-1.645, -0.789, 9.846], [-3.287, -2.38, 10.612], [-6.59, -2.366, 10.61], [-6.592, -5.523, 10.614], [-3.28, 0.792, 10.62], [-6.581, 0.788, 10.61], [-3.305, 3.957, 10.624], [-3.272, -0.813, 11.617], [-6.585, -0.79, 11.533], [-6.59, -3.937, 11.497], [-3.293, 2.373, 11.543], [-6.58, 2.358, 11.496], [-3.312, 5.557, 11.626], [-4.925, -2.432, 12.426], [-8.236, -2.343, 12.438], [-1.661, 0.833, 12.39], [-4.93, 0.766, 12.437], [-8.241, 0.854, 12.423], [-4.925, 3.912, 12.392], [-9.879, -3.938, 14.596], [-12.586, -2.646, 14.883], [-14.444, -6.536, 14.89], [-15.193, -1.335, 14.886], [-10.458, 1.101, 14.876], [-7.494, -2.764, 14.736], [-10.115, -1.317, 14.346], [-12.263, -5.107, 14.73], [-12.932, -0.232, 14.352], [-14.815, -3.933, 14.706], [-8.903, -2.046, 16.796], [-11.523, -0.774, 16.75], [-13.508, -4.555, 16.911], [-10.853, -5.827, 16.793], [-16.125, -3.317, 16.912], [-11.891, 1.732, 16.808], [-11.155, -3.28, 16.811], [-13.169, -7.099, 16.901], [-13.824, -2.021, 16.9], [-9.223, 0.474, 16.9], [-9.877, -3.937, 18.966], [-12.511, -2.672, 18.966], [-14.487, -6.468, 18.966], [-15.146, -1.407, 18.966], [-10.535, 1.124, 18.966], [-7.571, -2.672, 18.966], [-10.206, -1.407, 18.966], [-12.182, -5.202, 18.966], [-12.84, -0.142, 18.966], [-14.816, -3.937, 18.966], [-8.889, -2.039, 21.072], [-11.523, -0.774, 21.072], [-13.499, -4.57, 21.072], [-10.865, -5.835, 21.072], [-16.134, -3.304, 21.072], [-11.852, 1.756, 21.072], [-11.194, -3.304, 21.072], [-13.17, -7.1, 21.072], [-13.828, -2.039, 21.072], [-9.218, 0.491, 21.072]]}, "structure_relaxed_by_DFT": {"cell_angstrom": [[-3.293, 6.326, 0.0], [-6.586, -6.326, 0.0], [0.0, 0.0, 26.572]], "elements": ["Nb", "Nb", "Nb", "Nb", "Nb", "Nb", "B", "B", "B", "B", "B", "B", "B", "B", "B", "B", "B", "B", "Nb", "Nb", "Nb", "Nb", "Nb", "Nb", "Nb", "Nb", "Nb", "Nb", "Nb", "Nb", "B", "B", "B", "B", "B", "B", "B", "B", "B", "B", "B", "B", "Nb", "Nb", "Nb", "Nb", "Nb", "Nb", "Al", "Al", "Al", "Al", "Al", "Ru", "Ru", "Ru", "Ru", "Ru", "Al", "Al", "Al", "Al", "Al", "Ru", "Ru", "Ru", "Ru", "Ru", "Al", "Al", "Al", "Al", "Al", "Ru", "Ru", "Ru", "Ru", "Ru", "Al", "Al", "Al", "Al", "Al", "Ru", "Ru", "Ru", "Ru", "Ru"], "positions_angstrom": [[-3.293, -0.792, 5.5], [-6.586, -0.792, 5.5], [-6.586, -3.955, 5.5], [-3.293, 2.371, 5.5], [-6.586, 2.371, 5.5], [-3.293, 5.534, 5.5], [-4.94, -2.373, 6.255], [-8.233, -2.373, 6.255], [-1.647, 0.79, 6.255], [-4.94, 0.79, 6.255], [-8.233, 0.79, 6.255], [-4.94, 3.953, 6.255], [-4.939, -0.791, 7.205], [-8.232, -0.791, 7.205], [-1.646, 2.372, 7.205], [-4.939, 2.372, 7.205], [-4.939, -3.954, 7.205], [-1.646, -0.791, 7.205], [-3.293, -2.372, 7.985], [-6.586, -2.372, 7.985], [-6.586, -5.535, 7.985], [-3.293, 0.791, 7.985], [-6.586, 0.791, 7.985], [-3.293, 3.954, 7.985], [-4.934, -0.803, 9.88], [-8.241, -0.779, 9.881], [-1.641, 2.384, 9.854], [-4.948, 2.36, 9.854], [-4.941, -3.954, 9.852], [-1.647, -0.792, 9.873], [-3.287, -2.382, 10.61], [-6.588, -2.363, 10.641], [-6.596, -5.526, 10.613], [-3.286, 0.787, 10.633], [-6.586, 0.782, 10.642], [-3.303, 3.957, 10.636], [-3.281, -0.805, 11.594], [-6.587, -0.79, 11.567], [-6.581, -3.941, 11.521], [-3.294, 2.373, 11.552], [-6.594, 2.36, 11.52], [-3.308, 5.548, 11.605], [-4.901, -2.438, 12.424], [-8.252, -2.338, 12.467], [-1.667, 0.83, 12.393], [-4.917, 0.758, 12.468], [-8.275, 0.858, 12.42], [-4.926, 3.913, 12.393], [-9.877, -3.939, 14.579], [-12.578, -2.631, 14.9], [-14.448, -6.543, 14.894], [-15.183, -1.33, 14.892], [-10.459, 1.087, 14.892], [-7.481, -2.776, 14.749], [-10.124, -1.33, 14.376], [-12.273, -5.096, 14.746], [-12.917, -0.214, 14.398], [-14.811, -3.933, 14.696], [-8.896, -2.042, 16.808], [-11.522, -0.773, 16.782], [-13.51, -4.551, 16.92], [-10.858, -5.832, 16.808], [-16.12, -3.323, 16.92], [-11.901, 1.744, 16.81], [-11.144, -3.293, 16.813], [-13.169, -7.1, 16.895], [-13.822, -2.017, 16.898], [-9.224, 0.469, 16.897], [-9.876, -3.937, 18.956], [-12.511, -2.672, 18.956], [-14.486, -6.468, 18.956], [-15.145, -1.407, 18.956], [-10.535, 1.123, 18.956], [-7.571, -2.672, 18.956], [-10.206, -1.407, 18.956], [-12.181, -5.202, 18.956], [-12.84, -0.142, 18.956], [-14.816, -3.937, 18.956], [-8.888, -2.039, 21.061], [-11.523, -0.774, 21.061], [-13.499, -4.57, 21.061], [-10.864, -5.835, 21.061], [-16.133, -3.305, 21.061], [-11.852, 1.756, 21.061], [-11.193, -3.305, 21.061], [-13.169, -7.1, 21.061], [-13.828, -2.039, 21.061], [-9.218, 0.491, 21.061]]}, "run_times": ["search of a film's placings with PET-MAD (88 atoms): 52 s on 16 vCPUs (AMD EPYC).", "r²SCAN+rVV10 relaxation of a slab, 5 runs (40 to 88 atoms): 43 to 302 s each on 16 vCPUs (Intel Xeon)."]}